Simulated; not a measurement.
{"formula": "InGaP2", "space_group": "P-4m2", "property": "relaxed structure and formation energy", "method": {"name": "r²SCAN", "program": "dft", "known_error": "On compounds other than oxides and halides in our tests, it missed measured formation enthalpies by 0.06 eV per atom and volumes by 1.6% on average. Its competing phases and elements may have used one too. Put on one zero, their energies agreed within 0.13 meV per atom in nine of ten, but about one magnetic run in fifty ended in another state."}, "notes": ["A learned potential took the relaxation's first steps, and DFT finished it. No distortion of lower symmetry was looked for, except any that an order of spins or orbitals brings, so the crystal may be unstable against one.", "The hull is built from a list of measured and predicted phases of these elements, in the same method. Most of those were relaxed by a learned potential and then loosely by DFT, which in a few left the potential's cell as it was.", "The gap in r²SCAN is typically 20 to 30% too narrow, by our tests."], "values": {"formation_energy_eV_per_atom": -0.423, "energy_above_hull_meV_per_atom": 29, "cohesive_energy_eV_per_atom": 3.43, "band_gap_eV": 1.36, "gap_is_direct": true, "least_direct_gap_eV": 1.36, "density_g_per_cm3": 4.47, "volume_Å3_per_atom": 22.89, "magnetic_order": "none", "dimensions_of_bonding": 3, "is_polar": false, "nearest_neighbours_Å": {"Ga–P": 2.39, "In–P": 2.53}, "neighbours": {"In": "4 P at 2.53 Å [InP₄ tetrahedron, angles 104 to 112°]", "Ga": "4 P at 2.39 Å [GaP₄ tetrahedron, angles 107 to 114°]", "P": "2 Ga at 2.39 Å and 2 In at 2.53 Å"}, "lowest_mixture_of_other_formulas": [{"formula": "GaP", "space_group": "F-43m", "share_of_atoms": 0.5, "formation_energy_eV_per_atom": -0.526, "structure_is_from": "the Materials Project"}, {"formula": "InP", "space_group": "F-43m", "share_of_atoms": 0.5, "formation_energy_eV_per_atom": -0.378, "structure_is_from": "the Materials Project"}], "energy_above_that_mixture_meV_per_atom": 29}, "measured": ["Measured on GaInP2 (phase not stated): band gap 1.83 eV (p-type layer in tandem cell).", "Measured on Ga0.5In0.5P (alloy, F-43m): band gap 1.85 eV (direct).", "Measured on InGaP2 (alloy, F-43m): band gap 1.9 eV (295 K).", "Measured on Ga0.5In0.5P (alloy, F-43m): band gap 1.9 eV (298 K, direct, random alloy (disordered Ga/In)).", "Measured on Ga0.5In0.5P (alloy, F-43m): band gap 1.98 eV."], "structure": {"cell": {"a": 4.002, "c": 5.718}, "sites": [["In", "1a", 0, 0, 0], ["Ga", "1c", 0.5, 0.5, 0.5], ["P", "2g", 0, 0.5, 0.2714]], "relaxed_in": "r²SCAN", "before_relaxation": {"source": "an ordered model of a disordered alloy, made by putting other elements into a structure from the Materials Project or the Crystallography Open Database and relaxing it with the learned potential PET-OMat", "space_group": "P-4m2", "cell": {"a": 4.042, "c": 5.771}, "sites": [["In", "1a", 0, 0, 0], ["Ga", "1c", 0.5, 0.5, 0.5], ["P", "2g", 0, 0.5, 0.2706]]}}, "notes_on_the_results": {"notes": ["Through its 4 P, In shares corners with 4 In (In–P–In 104°) and 8 Ga. Through its 4 P, Ga shares corners with 8 In and 4 Ga (Ga–P–Ga 114°).", "The formation energy is relative to tetragonal In, α-Ga and black P (measured enthalpies usually start from red P or else from white P, which lies higher).", "Another structure of this formula, one from Alexandria in space group I-42d, lies 17 meV per atom below the crystal. That structure has a formation energy of −0.440 eV per atom and 22.8 Å³ per atom, and is listed with 8 atoms in its primitive cell. On its own mesh of k-points, that structure's gap is 1.6 eV in r²SCAN.", "No moments survive from a start with parallel spins.", "The band gap is direct, at Γ."]}, "run_times": {"relaxation_and_ground_state": ["The learned potential PET-MAD, first guess at the structure, which DFT may not use (4 atoms): 10 s on 4 vCPUs (AMD EPYC).", "r²SCAN single point, 2 runs (4 atoms): 5 s (96 k-points, spin-polarised) and 5 s (392 k-points) on 4 vCPUs (AMD EPYC).", "r²SCAN relaxation (4 atoms, 96 k-points, 4 steps): 5 s on 4 vCPUs (AMD EPYC).", "r²SCAN single point with band energies, 2 runs (4 atoms, 96 k-points): 5 s (bands at 3 k-points) and 7 s (bands at 76 k-points) on 4 vCPUs (AMD EPYC).", "Together these used 2.5 vCPU-minutes."]}}